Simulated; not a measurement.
{"formula": "Cu3VTe4", "space_group": "P-43m", "property": "surface energy and band edges", "of": {"face": "(1 1 1)", "terminations": ["V, with 4 Te at 0.84 Å beneath it as cut", "3 Cu, with 4 Te at 0.84 Å beneath it as cut"]}, "method": {"name": "r²SCAN+rVV10 on a slab, with HSE06 for the band edges that are marked so", "program": "dft", "known_error": "In our tests on ten faces, ionisation energies were on average 0.4 eV off in HSE06 and 0.8 in r²SCAN, and up to 1.1 and 1.7 too low (MgO), and seven faces' affinities 0.3 and 0.4 eV off on average, and up to 0.9 and 1.2; the surface energy is untested."}, "notes": ["The band edges given are the crystal's own.", "The surface stress is rough: in our test on one face of a metal, it went from 0.8 to 1.9 N/m with the mesh and the thickness.", "The cut breaks 5.1 Cu–Te (2.54 Å), 5.1 Cu–V (2.92 Å) and 1.7 V–Te (2.56 Å) bonds per nm², for the two new faces together.", "The Cu–V pairs were taken for bonds by their distances alone. Here those atoms are at most weakly bonded to each other, so those pairs are better read as contacts.", "The slab's two sides differ, so its energy and stress are their means, and any pair of numbers is in the order of the terminations.", "The slab is bare and stoichiometric. A learned potential (PET-OMat) chose its cut and starting positions, from which r²SCAN+rVV10 relaxed it, with its middle held. A reconstruction may have been missed.", "The values leave out spin–orbit coupling.", "The remaining notes are on the crystal's structure and ground state.", "r²SCAN+rVV10 puts Cu's and Ag's filled d levels too high, so such a compound's gap is typically 0.6 to 1.1 eV too narrow, and can close."], "caution": "Some of these results are doubtful; see the notes after them.", "structure": {"cell": {"a": 5.846}, "sites": [["Cu", "3c", 0, 0.5, 0.5], ["V", "1b", 0.5, 0.5, 0.5], ["Te", "4e", 0.2467, 0.2467, 0.2467]], "relaxed_in": "r²SCAN+rVV10", "starting_structure": "a calculated one from the Materials Project", "slab": {"atoms": 48, "thickness_A": 20.3, "surface_cell": {"a": 8.27, "b": 8.27, "gamma": 60.0}}}, "values": {"mean_surface_energy_J_per_m2": 0.69, "ionisation_energy_eV": [4.41, 5.52], "electron_affinity_eV": [3.68, 4.79], "ionisation_energy_hse06_eV": [4.28, 5.96], "electron_affinity_hse06_eV": [3.18, 4.87], "work_function_eV": [4.45, 5.56], "mean_tensile_surface_stress_averaged_over_directions_N_per_m": 0.1, "outer_atoms_move_out_from_slab_middle_A": [{"V": -0.17}, {"Cu": -0.45}]}, "ground_state": {"method": "r²SCAN+rVV10", "program": "dft", "energy_above_hull_meV_per_atom": 0, "magnetic_order": "none"}, "notes_on_the_results": {"notes": ["Relaxing moves Te atoms by up to 1.3 Å, so the values are of a face that has rearranged, and may no longer end as it was cut.", "The slab has next to no gap, because its faces have states of their own or charge passes between them. Moments or a larger reconstruction could open a gap and lower the energy.", "HSE06 was run on a mesh that is coarse for a slab with no gap, so its band edges are less sure.", "HSE06 changes the step in potential across the face by 0.4 eV, far more than usual, so its band edges are less sure."]}, "run_times": {"this_property": ["The learned potential PET-OMat, first guess at the structure, which DFT may not use (8 atoms): 7 s on 4 vCPUs (AMD EPYC).", "The learned potential PET-OMat, screening and relaxations of candidate slabs, 3 runs (at most 128 atoms): from 56 s (1 face) to 3.8 min (8 faces) on 16 vCPUs (AMD EPYC), summing to 6.2 min.", "r²SCAN+rVV10 single point, 9 runs (cell with vacuum): from 34 s (48 atoms, 16 k-points) to 95 s (48 atoms, 49 k-points) on 16 vCPUs (AMD EPYC), summing to 9.2 min.", "r²SCAN+rVV10 single point, 9 runs: from 14 s (8 atoms, 150 k-points) to 2.0 min (8 atoms, 980 k-points) on 4 vCPUs, summing to 7.2 min.", "r²SCAN+rVV10 single point (48 atoms, 16 k-points, cell with vacuum): 4 s on one H100 GPU.", "r²SCAN+rVV10 relaxation in a fixed cell (48 atoms, 9 k-points, cell with vacuum, 4 steps): 4 s on one H100 GPU.", "r²SCAN+rVV10 relaxation in a fixed cell, 6 runs (cell with vacuum): from 21 s (32 atoms, 9 k-points, 5 steps) to 1.8 min (40 atoms, 12 k-points, 4 steps) on 16 vCPUs, summing to 5.5 min.", "r²SCAN+rVV10 single point with band energies, 3 runs (cell with vacuum): from 89 s (64 atoms, 16 k-points, bands at 10 k-points) to 2.2 min (40 atoms, 20 k-points, bands at 29 k-points) on 16 vCPUs (AMD EPYC), summing to 5.6 min.", "r²SCAN+rVV10 single point with band energies (8 atoms, 5×5×5 k-mesh, bands at 1 k-point): 10 s on 4 vCPUs (AMD EPYC).", "HSE06 single point with band energies (8 atoms, 5×5×5 k-mesh, bands at 4 k-points): 28 s on 16 vCPUs (AMD EPYC).", "HSE06 single point, 4 runs: from 19 s (8 atoms, 5×5×5 k-mesh) to 75 min (48 atoms, 4 k-points, cell with vacuum) on 16 vCPUs (AMD EPYC), summing to 2.1 h.", "Together these used 41 vCPU-hours and 8 s of an H100.", "These runs were for 4 cuts of its faces together."]}}